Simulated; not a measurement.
{"formula": "BaSr2AlO4F", "space_group": "I4/mcm", "property": "point defect", "of": {"defect": "Al vacancy"}, "method": {"name": "HSE06 supercell at one k-point, with the atoms held where r²SCAN left them after a search in PBEsol, and corrected for its size", "program": "VASP 6.6.1, with our DFT code for the band gap and the permittivities, and pydefect 0.10.1 for the correction", "known_error": "This sort of defect wasn't checked systematically, but donors' levels deeper than 0.1 eV were 0.3 eV from measured ones on average, and anion vacancies' 0.5 eV; it binds localised holes less deeply than our study in r²SCAN, by up to 2 eV in the widest gaps."}, "notes": ["Charges from +3 to −3 were calculated, in a supercell of 72 atoms whose images lie 9.8 Å apart. There, at one mean-value k-point, away from Γ, VASP relaxed 45 defect structures with PBEsol, and then, with r²SCAN, the best at each charge that the defect held. A relaxation stops, often at its first step in the second functional, once it is predicted to gain under 4 meV more in the first or 8 meV in the second, and that gain is counted. One that runs out of steps may have up to 50 meV left. The size correction (after Kumagai and Oba) uses a static permittivity of 12.2 to 13.9 by axis.", "The remaining notes are on the crystal's structure and ground state.", "The gap in r²SCAN is typically 20 to 30% too narrow, by our tests."], "caution": "Some of these results are doubtful; see the notes after them.", "values": {"stable_charges": null, "transition_levels": null}, "structure": {"cell": {"a": 6.901, "c": 11.206}, "sites": [["Ba", "4a", 0, 0, 0.25], ["Sr", "8h", 0.1688, 0.6688, 0], ["Al", "4b", 0, 0.5, 0.25], ["O", "16l", 0.1385, 0.6385, 0.3535], ["F", "4c", 0, 0, 0]], "relaxed_in": "r²SCAN", "starting_structure": "a calculated one from the Materials Cloud three-dimensional crystals database, as copied in the data set Massive Atomic Diversity"}, "ground_state": {"method": "r²SCAN", "program": "our DFT code", "energy_above_hull_meV_per_atom": 0, "magnetic_order": "none"}, "notes_on_the_results": {"notes": ["VASP then ran HSE06 on eight of the defect's structures and on the perfect cell, with the atoms held. Those are the states that were stable in r²SCAN or might become so, and the hybrid hasn't tested any other charge. The valence-band top is the perfect cell's highest level, moved by r²SCAN's step from its k-point to the true top, and the gap of 6.1 eV is HSE06's by our DFT code.", "Its levels in HSE06 aren't settled, since not every run finished soundly.", "Counting from the valence-band top, the study from r²SCAN's energies, in the same gap, has (+3/+2) at 0.41 eV; (+2/+1) at 1.05 eV; (+1/0) at 1.37 eV; (0/−1) at 1.67 eV; (−1/−2) unsettled at 1.72 eV; (−2/−3) at 2.52 eV. That study's energy at a charge of −2 isn't plain r²SCAN's, whose self-interaction tends to spread a carrier. The trapped hole's energy is taken from its orbital, as calculated in the same structure without that carrier.", "These further numbers aren't settled. By HSE06's own states, at +3, +2, +1, 0, −1, −2 and −3, (+3/+2) lies 0.48 eV above the valence-band top, (+2/+1) lies 0.95 eV above the valence-band top, (+1/0) lies 1.66 eV above the valence-band top, (0/−2) lies 1.90 eV above the valence-band top and (−2/−3) lies 2.08 eV above the valence-band top."]}, "run_times": {"this_property": ["Our DFT code, r²SCAN single point (18 atoms, 32 k-points): 8 s on 4 vCPUs (AMD EPYC).", "Our DFT code, HSE06 single point with band energies (18 atoms, 3×3×3 k-mesh, bands at 2 k-points): 40 s on 16 vCPUs (AMD EPYC).", "Our DFT code, r²SCAN single point with band energies (18 atoms, 75 k-points, bands at 4 k-points): 9 s on 4 vCPUs (AMD EPYC).", "Our DFT code, r²SCAN DFPT Γ-point phonons, permittivity and Born charges with their ground state (18 atoms, 32 k-points, further k-points of its own for the field's response): 32 s on 16 vCPUs (AMD EPYC).", "pydefect, finite-size charge corrections, 66 runs: 1 to 4 s each on 4 vCPUs, summing to 2.6 min.", "Its runs, timed or not, include those on the perfect crystal, and the semilocal search for the defect's structures."]}}